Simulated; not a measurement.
{"formula": "Eu2I3Br", "space_group": "P3m1", "property": "effective masses", "method": {"name": "r²SCAN+rVV10 without spin–orbit coupling or phonons, as the bare bands' conductivity masses, averaged over each edge's carriers at 300 K", "program": "The DFT code and BoltzTraP2 26.3.1", "known_error": "We have no test on magnets or on bands as narrow as its holes', whose masses depend strongly on the functional, and whose real carriers often hop as small polarons."}, "notes": ["A carrier's mass is the harmonic mean over directions.", "The distance to the next band is the least at one k-point, among the states within 0.1 eV of the edge.", "A density-of-states mass is that of one band with both spins which would hold as many carriers.", "Spin–orbit coupling on its heavy atoms can change the masses markedly.", "Spin–orbit coupling splits a degenerate valence top, and can make the holes' density-of-states mass lighter.", "The moments are held in their order, which a real crystal may have lost at 300 K. Another order, even of nearly the same energy, can halve or double a heavy mass.", "Values are capped at 50 mₑ. A heavier mass is only rough, and the interpolation's noise can make it far too light.", "r²SCAN+rVV10 puts europium's filled 4f states too high, so the holes here may be theirs where a real crystal's aren't.", "The remaining notes are on the crystal's structure and ground state.", "r²SCAN can make the volume of a compound of divalent Eu 5% too small.", "r²SCAN puts europium's filled 4f states too high, so the real gap may be much wider than r²SCAN's.", "With spin–orbit coupling a gap in r²SCAN+rVV10 is usually too narrow, so it needn't be nearer the real one than the gap without.", "r²SCAN+rVV10 can choose the wrong magnetic order, or give one to a crystal that really has none."], "caution": "Some of these results are doubtful; see the notes after them.", "values": {"electron_mass_mₑ": 0.72, "electron_masses_by_direction_mₑ": {"in the ab plane": 0.49, "along c": 11}, "electron_density_of_states_mass_mₑ": 1.2, "effective_density_of_conduction_states_at_300_K_per_cm3": 3.2e+19, "conduction_bottom_at": "M", "distance_to_the_next_conduction_band_of_its_spin_eV": 0.04, "distance_to_the_conduction_bottom_of_the_other_spin_eV": 0.55, "hole_mass_mₑ": 19, "hole_masses_by_direction_mₑ": {"in the ab plane": 13, "along c": "over 50"}, "hole_density_of_states_mass_mₑ": 9.2, "effective_density_of_valence_states_at_300_K_per_cm3": 7e+20, "valence_top_at": "Γ", "distance_to_the_next_valence_band_of_its_spin_eV": 0.0, "distance_to_the_valence_top_of_the_other_spin_eV": 2.75}, "structure": {"cell": {"a": 4.607, "c": 26.904}, "sites": [["Eu", "1a", 0, 0, 0], ["Eu", "1a", 0, 0, 0.262], ["Eu", "1b", "1/3", "2/3", 0.4761], ["Eu", "1b", "1/3", "2/3", 0.7382], ["I", "1a", 0, 0, 0.5451], ["I", "1a", 0, 0, 0.8065], ["I", "1b", "1/3", "2/3", 0.0684], ["I", "1c", "2/3", "1/3", 0.1933], ["I", "1c", "2/3", "1/3", 0.67], ["I", "1c", "2/3", "1/3", 0.9319], ["Br", "1b", "1/3", "2/3", 0.3168], ["Br", "1c", "2/3", "1/3", 0.422]], "relaxed_in": "r²SCAN+rVV10", "starting_structure": "a calculated one from the Open Quantum Materials Database"}, "ground_state": {"method": "r²SCAN+rVV10", "program": "dft", "energy_above_hull_meV_per_atom": 40, "magnetic_order": "ferromagnetic", "kind_of_order_is_decided_in_this_method": false}, "notes_on_the_results": {"notes": ["Holes, whose edge lies at Γ: 12.9 mₑ in the ab plane and over 2700 along c, with a harmonic mean of 19.3. Their density-of-states mass, that of one band with both spins which would hold as many carriers as all their valleys do, is 9.22 mₑ. Two bands of one spin meet at the edge, to within 5 meV. The other spin's edge lies about 2.75 eV lower.", "The gap of these bands, 0.94 eV, is well under HSE06's, 2.95, so their edges may be other states than the real ones, or have other shapes.", "The remaining notes are on the crystal's structure and ground state.", "The crystal's relaxation moved far from the starting structure.", "The magnetic order is undecided, since the lowest states are too close to rank with confidence."]}, "run_times": {"this_property": ["r²SCAN+rVV10 single point with band energies, 6 runs (12 atoms, 128 k-points, spin-polarised): from 15 s (bands at 1 k-point) to 3.4 min (bands at 320 k-points) on 16 vCPUs, summing to 9.2 min.", "BoltzTraP2, band interpolation and Boltzmann transport (12 atoms, 32 bands, 160 irreducible k-points): 11 s on 4 vCPUs (AMD EPYC).", "Together these used 2.5 vCPU-hours."]}}